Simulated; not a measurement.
{"formula": "Cu2MgO4", "space_group": "I4_1/amd", "property": "orbital make-up of the electronic states", "method": {"name": "r²SCAN, with Löwdin's projections of the states", "program": "our DFT code", "known_error": "In our tests on 61 crystals, our DFT code and VASP agreed within 0.05 eV on a centre and 1 point on a share nine times in ten, but another choice of orbitals often changes a share by 10 to 60% of itself, and typically moves a centre by 0.1 eV, or by 0.3 for an early metal's d and 0.7 for a metal's p."}, "notes": ["Our DFT code projects the states on free atoms' orbitals, made orthogonal by Löwdin's method, and our own script averages over energy, so counts and shares are approximate.", "A shell's centre is the mean energy of the middle 80% of its filled states, over all its element's atoms, and its marks are the means around their 10% and 90% points. Its count includes its share of the bonds, so a formally empty shell has one too.", "What a shell has below the lowest energy that is counted, as in the 2s bands of N, O and F, is left out, so its count can be short.", "Energies are from the valence-band top, and states are counted down to −12 eV. A shell may have gaps between its marks, so its centre is a mean and needn't be a level. Weight in a distant band can pull a mark far out, and the centre too.", "The shares of the highest filled and the lowest empty state are means over any states that are degenerate with them. Those within 0.3 eV can differ, since a flatter band nearby can outweigh that state.", "The rest of the states lies in shells that aren't named, such as most elements' outer s, or in no orbital, as between the atoms. Most metals' empty p shells aren't projected on, so their neighbours' counts and shares take in part of that weight.", "The remaining notes are on the crystal's structure and ground state.", "In our tests on oxides and fluorides of Cu or Ag that is beyond divalent, the gap in r²SCAN was typically 45 to 65% narrower than HSE06's, which may itself be too wide."], "caution": "The crystal's structure or ground state is in some doubt; see the notes after the results.", "values": {"filled_shells": {"Cu 3d": {"electrons_per_atom": 9.0, "centre_eV": -2.94, "lower_mark_eV": -5.5, "upper_mark_eV": -0.9}, "O 2p": {"electrons_per_atom": 5.1, "centre_eV": -3.02, "lower_mark_eV": -5.6, "upper_mark_eV": -0.6}}, "shares_within_0.3_eV_of_the_valence_band_top_percent": {"O 2p": 62, "Cu 3d": 35, "the rest": 3}, "shares_within_0.3_eV_of_the_conduction_band_bottom_percent": {"O 2p": 48, "Cu 3d": 44, "the rest": 8}, "shares_of_the_highest_filled_state_percent": {"O 2p": 66, "Cu 3d": 31, "the rest": 3}, "shares_of_the_lowest_empty_state_percent": {"Cu 3d": 45, "O 2p": 44, "the rest": 10}}, "structure": {"origin_choice": 2, "cell": {"a": 5.409, "c": 10.755}, "sites": [["Cu", "8c", 0, 0, 0], ["Mg", "4b", 0, 0.25, 0.375], ["O", "16h", 0, 0.0241, 0.7466]], "relaxed_in": "r²SCAN", "starting_structure": "a calculated one from the Materials Project"}, "ground_state": {"method": "r²SCAN", "program": "our DFT code", "energy_above_hull_meV_per_atom": 46, "magnetic_order": "none"}, "notes_on_the_results": {"notes": ["The remaining notes are on the crystal's structure and ground state.", "Another structure of this formula, one from the Materials Project in space group I4_1/a, lies 35 meV per atom below the crystal."]}, "run_times": {"this_property": ["Our DFT code, r²SCAN single point with density of states (14 atoms, 6×6×6 k-mesh, 12×12×12 k-mesh for the density of states): 15 s on 16 vCPUs (AMD EPYC)."]}}